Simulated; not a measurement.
{"formula": "Na2Zn2Si2O7", "space_group": "Ama2", "property": "surface energy and band edges", "of": {"face": "(0 1 0)", "termination": "NaO2, with half a plane of Na at 0.33 Å and 2 O at 1.37 Å beneath it as cut"}, "method": {"name": "r²SCAN on a slab", "program": "dft"}, "notes": ["The cut isn't flat, but goes round some atoms.", "The cut breaks 14.4 Na–O (2.32 to 2.87 Å) and 5.8 Zn–O (1.89 Å) bonds per nm², for the two new faces together.", "The slab is bare and stoichiometric. A learned potential (PET-OMat) chose its cut and starting positions, from which r²SCAN relaxed it, with its middle held.", "The remaining notes are on the crystal's structure and ground state.", "The gap in r²SCAN is typically 20 to 30% too narrow, by our tests."], "caution": "Some of these results are doubtful; see the notes after them.", "structure": {"cell": {"a": 13.634, "b": 9.2, "c": 5.089}, "sites": [["Na", "4a", 0, 0, 0], ["Na", "4b", 0.25, 0.0361, 0.0139], ["Zn", "8c", 0.0801, 0.2141, 0.5474], ["Si", "8c", 0.1403, 0.3787, 0.0407], ["O", "4b", 0.25, 0.312, 0.1173], ["O", "8c", 0.0625, 0.2636, 0.1735], ["O", "8c", 0.1271, 0.3875, 0.7266], ["O", "8c", 0.1285, 0.036, 0.6785]], "relaxed_in": "r²SCAN", "starting_structure": "a calculated one from the Materials Project", "slab": {"atoms": 130, "thickness_A": 23.0, "surface_cell": {"a": 5.09, "b": 13.63, "gamma": 90.0}}}, "values": {"surface_energy_J_per_m2": null, "ionisation_energy_eV": null, "electron_affinity_eV": null}, "ground_state": {"method": "r²SCAN", "program": "dft", "energy_above_hull_meV_per_atom": 0, "magnetic_order": "none"}, "notes_on_the_results": {"notes": ["More than 3.5 Å below the face, neighbouring atoms move 0.5 Å against each other as the slab relaxes, so it may no longer be a piece of this crystal. So its figures are unreliable, and none is given as a value."], "on_the_method": {"known_error": "None applies, since it gives no value."}}, "run_times": {"this_property": ["The learned potential PET-OMat, first guess at the structure, which DFT may not use (26 atoms): 14 s on 4 vCPUs (AMD EPYC).", "The learned potential PET-OMat, screening and relaxations of candidate slabs, 4 runs: from 5.0 min (at most 128 atoms, 1 face) to 14 min (at most 128 atoms, 11 faces) on 16 vCPUs (AMD EPYC), summing to 32 min.", "r²SCAN relaxation in a fixed cell, 5 runs (8 k-points, cell with vacuum): from 17 s (52 atoms, 5 steps) to 2.0 min (78 atoms, 15 steps) on 16 vCPUs (AMD EPYC), summing to 5.8 min.", "r²SCAN single point, 7 runs: from 17 s (52 atoms, 24 k-points) to 90 s (130 atoms, 8 k-points, cell with vacuum) on 16 vCPUs (AMD EPYC), summing to 5.1 min.", "r²SCAN single point, 3 runs: from 22 s (26 atoms, 48 k-points) to 30 s (52 atoms, 6 k-points, cell with vacuum) on 4 vCPUs (AMD EPYC), summing to 77 s.", "r²SCAN single point with band energies, 2 runs (cell with vacuum): 1.7 min (104 atoms, 12 k-points, bands at 18 k-points) and 2.8 min (130 atoms, 8 k-points, bands at 22 k-points) on 16 vCPUs (AMD EPYC).", "r²SCAN single point with band energies, 2 runs (26 atoms, bands at 1 k-point): 12 s (24 k-points) and 12 s (32 k-points) on 4 vCPUs (AMD EPYC).", "HSE06 single point with band energies (26 atoms, 24 k-points, bands at 1 k-point): 22 s on 16 vCPUs (AMD EPYC).", "HSE06 single point (52 atoms, 6 k-points, cell with vacuum): 65 s on 16 vCPUs (AMD EPYC).", "Together these used 13 vCPU-hours.", "These runs were for 3 cuts of its faces together."]}}